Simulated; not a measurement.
{"formula": "ScTiCuZn", "space_group": "F-43m", "property": "magnetic moments under pressure", "method": {"name": "r²SCAN, from cells of slightly less and more volume with the shape and atoms relaxed, at 0 K", "program": "dft", "known_error": "In our tests of r²SCAN on three strongly magnetic metals, the net moment's fall with pressure was within 12% of the measured one in two of them, but three times too small in YFe₂, and in 29 crystals whose d ln m/d ln V was 1 or more, another meta-GGA found no magnetic order in half, and typically differed by a factor of two in the rest."}, "notes": ["The remaining notes are on the crystal's structure and ground state.", "r²SCAN can give a metal moments that are too large, or that the real one lacks, and can choose the wrong order."], "values": {"log_moment_slope_with_log_volume": 0.34, "hydrostatic_bulk_modulus_GPa": 103}, "structure": {"cell": {"a": 6.391}, "sites": [["Sc", "4a", 0, 0, 0], ["Ti", "4b", 0.5, 0.5, 0.5], ["Cu", "4c", 0.25, 0.25, 0.25], ["Zn", "4d", 0.75, 0.75, 0.75]], "relaxed_in": "r²SCAN", "starting_structure": "a calculated one from the Open Quantum Materials Database"}, "ground_state": {"method": "r²SCAN", "program": "dft", "energy_above_hull_meV_per_atom": 76, "magnetic_order": "ferromagnetic"}, "notes_on_the_results": {"notes": ["With 2% less and more volume (steps of 0.02 in ln V), and the shape and atoms relaxed, in the same magnetic order, the pressure changes by +2.14 and −1.96 GPa, which is a bulk modulus of 103 GPa.", "The integral of the spin density's size, which is 0.38 μB per atom, changes by −0.64% when squeezed and by +0.71% when stretched, so d ln m/d ln V is 0.34. The net moment changes by −0.005 and +0.005 μB per formula unit."]}, "run_times": {"this_property": ["r²SCAN relaxation in a fixed cell, 3 runs (4 atoms, 15×15×15 k-mesh, spin-polarised, 1 step): 12 to 16 s each on 16 vCPUs (Intel Xeon), summing to 43 s."]}}